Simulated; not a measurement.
{"formula": "TiTaO4", "space_group": "Pc", "property": "a calculation that gave no result", "of": {"calculation": "magnetocrystalline anisotropy", "settings": {"functional": "r2SCAN", "self-consistent": false}}, "method": {"name": "magnetocrystalline anisotropy, for the crystal as relaxed in r²SCAN+U (U = 1.4 eV on Ti)", "program": "dft"}, "notes": ["The remaining notes are on the crystal's structure and ground state.", "r²SCAN+U can choose the wrong magnetic order, or give one to a crystal that really has none.", "A U can give moments to a compound with one d electron that really has none, as it does the metal SrVO₃, and VO₂, whose ions really pair.", "With a U, an order of the d orbitals can distort a crystal far more than it really does."], "caution": "The crystal's structure or ground state is in some doubt; see the notes after the results.", "structure": {"cell": {"a": 4.717, "b": 5.646, "c": 5.087, "beta": 90.26}, "sites": [["Ti", "2a", 0, 0.1607, 0], ["Ta", "2a", 0.4985, 0.3247, 0.4963], ["O", "2a", 0.228, 0.1251, 0.6562], ["O", "2a", 0.2728, 0.3814, 0.1671], ["O", "2a", 0.7132, 0.3904, 0.8193], ["O", "2a", 0.7605, 0.111, 0.3436]], "relaxed_in": "r²SCAN+U (U = 1.4 eV on Ti)", "starting_structure": "a calculated one from the Open Quantum Materials Database"}, "ground_state": {"method": "r²SCAN+U", "program": "dft", "energy_above_hull_meV_per_atom": 0, "magnetic_order": "ferromagnetic", "kind_of_order_is_decided_in_this_method": false}, "notes_on_the_results": {"notes": ["The anisotropy is not settled, since second variation couldn't be solved, and self-consistent runs alone aren't made for an order of so low a symmetry. The finest k-mesh has 108 points, with a smearing of 0.05 eV.", "The remaining notes are on the crystal's structure and ground state.", "The crystal's relaxation began in space group P2/c with 12 atoms in the primitive cell, and didn't keep that symmetry.", "The magnetic order is undecided, since the lowest states are too close to rank with confidence.", "The gap depends on the order: in r²SCAN+U and on the same k-points, another state, with opposed spins and no net moment, has a gap that is 0.20 eV wider."]}, "run_times": {"this_calculation": ["r²SCAN single point with force-theorem magnetic anisotropy, stopped by an error (12 atoms, 72 k-points, spin-polarised): 29 s on 16 vCPUs (AMD EPYC).", "r²SCAN single point, 2 runs (12 atoms, spin-polarised): 49 s (72 k-points) and 58 s (108 k-points) on 4 vCPUs (AMD EPYC).", "pymatgen, Ewald sums of magnetic dipoles: 1 s on 4 vCPUs (AMD EPYC).", "Together these used 15 vCPU-minutes."]}}